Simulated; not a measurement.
{"series": "W on Sn in SnO₂", "what_changes": "the dopant's concentration, and with it the shape of its ordered array", "about": "These values are gathered from the members' own records, and the series may have further members that aren't given here. A pair of members is compared in the methods that have both. The methods disagree on it if two put it in opposite orders, each by more than any stated margin, and it's otherwise too close to tell if one is within that margin. Signs are counted likewise. A percentage is null where the mean size is within the margin. Agreement between methods doesn't show that they're right.", "quantities": [{"quantity": "free electrons for each dopant, with holes negative", "methods_and_checks": ["Plane-wave PAW calculations in VASP 6.6.1 (our patched build) of ordered supercells with the undoped lattice, on r²SCAN's structures (with rVV10 in a layered host), with no spin–orbit coupling. Our own script unfolds their bands onto the host's."], "members": [{"member": "2.08% of the Sn sites (5.7×10²⁰ cm⁻³)", "note": "In r²SCAN, TASK and LAK it has a moment. In TASK its own states pin the Fermi level, so its carriers are a rough estimate, which is very sensitive to its bonds and the k-mesh.", "r²SCAN": 1.0, "TASK": 0.79, "LAK": 1.0}, {"member": "3.12% of the Sn sites (8.6×10²⁰ cm⁻³)", "note": "In r²SCAN, TASK and LAK it has a moment. In TASK its own states pin the Fermi level, so its carriers are a rough estimate, which is very sensitive to its bonds and the k-mesh. In r²SCAN, TASK and LAK its effect on the Fermi level is uncertain.", "r²SCAN": 1.0, "TASK": 0.61, "LAK": 1.0}, {"member": "4.17% of the Sn sites (1.1×10²¹ cm⁻³)", "note": "In HSE06, r²SCAN, TASK and LAK it has a moment. In HSE06, r²SCAN, TASK and LAK its own states pin the Fermi level, so its carriers are a rough estimate, which is very sensitive to its bonds and the k-mesh.", "HSE06": 0.69, "r²SCAN": 0.75, "TASK": 0.43, "LAK": 0.55}, {"member": "6.25% of the Sn sites (1.7×10²¹ cm⁻³)", "note": "In HSE06, r²SCAN, TASK and LAK it has a moment. In HSE06, r²SCAN, TASK and LAK its own states pin the Fermi level, so its carriers are a rough estimate, which is very sensitive to its bonds and the k-mesh. In r²SCAN it mixes so much with the band that its mass is rough.", "HSE06": 0.2, "r²SCAN": 0.53, "TASK": 0.24, "LAK": 0.34}], "agreement": {"margin": 0.15, "all methods": {"on_each_member's_sign": {"agree": 4, "disagree": 0}, "on_each_pair's_order": {"agree": 5, "disagree": 0, "too_close_to_tell": 1}}, "TASK against r²SCAN": {"on_each_member's_sign": {"agree": 4, "disagree": 0}, "on_each_pair's_order": {"agree": 5, "disagree": 0, "too_close_to_tell": 1}, "mean_difference": -0.302, "mean_absolute_difference_as_percent_of_the_mean_size": 36.9, "mean_absolute_difference_in_changes_between_members_as_percent_of_their_mean_size": 34.3}, "LAK against r²SCAN": {"on_each_member's_sign": {"agree": 4, "disagree": 0}, "on_each_pair's_order": {"agree": 5, "disagree": 0, "too_close_to_tell": 1}, "mean_difference": -0.0975, "mean_absolute_difference_as_percent_of_the_mean_size": 11.9, "mean_absolute_difference_in_changes_between_members_as_percent_of_their_mean_size": 47.6}, "HSE06 against r²SCAN": {"on_each_member's_sign": {"agree": 2, "disagree": 0}, "on_each_pair's_order": {"agree": 1, "disagree": 0}, "mean_difference": -0.195, "mean_absolute_difference_as_percent_of_the_mean_size": 30.5, "mean_absolute_difference_in_changes_between_members_as_percent_of_their_mean_size": 122.7}}}, {"quantity": "the change in the gap between the host's band edges, at the undoped lattice, in eV", "methods_and_checks": ["Plane-wave PAW calculations in VASP 6.6.1 (our patched build) of ordered supercells with the undoped lattice, on r²SCAN's structures (with rVV10 in a layered host), with no spin–orbit coupling. Our own script unfolds their bands onto the host's. None of these functionals has the carriers' dynamical screening, which narrows a real doped crystal's gap, and only the hybrid has part of their exchange. The gap's narrowing by carriers missed our check: for Si in β-Ga₂O₃ and Zn in GaAs, HSE06 gave only about 12% of that inferred from measurements, and the meta-GGAs about 5%. For 11 isovalent dopants in tetrahedral hosts and In₂O₃, HSE06's change of gap, with the lattice free, always had the measured sign, and a median error of 0.02 eV, or 18% (15 to 34% in the meta-GGAs). It missed our check on the differences between one host's dopants. The array's shape matters. For 147 dopants in two shapes of cell, scaled to one concentration, r²SCAN's change of gap differed by a median of 0.012 eV (28% of it), and for one in ten by over 0.04 eV, or more than its own size. The edges are the host's own, at Γ and at Γ, and each is the mean of any states that the dopant splits, at one k-point of the cell. Its own states, a split-off one or another valley may lie further into the gap."], "members": [{"member": "2.08% of the Sn sites (5.7×10²⁰ cm⁻³)", "note": "In r²SCAN, TASK and LAK it has a moment. In TASK its own states pin the Fermi level, so its carriers are a rough estimate, which is very sensitive to its bonds and the k-mesh.", "r²SCAN": 0.06, "TASK": 0.05, "LAK": 0.052}, {"member": "3.12% of the Sn sites (8.6×10²⁰ cm⁻³)", "note": "In r²SCAN, TASK and LAK it has a moment. In TASK its own states pin the Fermi level, so its carriers are a rough estimate, which is very sensitive to its bonds and the k-mesh. In r²SCAN, TASK and LAK its effect on the Fermi level is uncertain.", "r²SCAN": 0.093, "TASK": 0.077, "LAK": 0.082}, {"member": "4.17% of the Sn sites (1.1×10²¹ cm⁻³)", "note": "In HSE06, r²SCAN, TASK and LAK it has a moment. In HSE06, r²SCAN, TASK and LAK its own states pin the Fermi level, so its carriers are a rough estimate, which is very sensitive to its bonds and the k-mesh.", "HSE06": 0.054, "r²SCAN": 0.138, "TASK": 0.112, "LAK": 0.118}, {"member": "6.25% of the Sn sites (1.7×10²¹ cm⁻³)", "note": "In HSE06, r²SCAN, TASK and LAK it has a moment. In HSE06, r²SCAN, TASK and LAK its own states pin the Fermi level, so its carriers are a rough estimate, which is very sensitive to its bonds and the k-mesh. In r²SCAN it mixes so much with the band that its mass is rough.", "HSE06": 0.167, "r²SCAN": 0.207, "TASK": 0.176, "LAK": 0.182}], "agreement": {"margin": 0.01, "all methods": {"on_each_member's_sign": {"agree": 4, "disagree": 0}, "on_each_pair's_order": {"agree": 6, "disagree": 0}}, "TASK against r²SCAN": {"on_each_member's_sign": {"agree": 4, "disagree": 0}, "on_each_pair's_order": {"agree": 6, "disagree": 0}, "mean_difference": -0.0208, "mean_absolute_difference_as_percent_of_the_mean_size": 16.7, "mean_absolute_difference_in_changes_between_members_as_percent_of_their_mean_size": 15.0}, "LAK against r²SCAN": {"on_each_member's_sign": {"agree": 4, "disagree": 0}, "on_each_pair's_order": {"agree": 6, "disagree": 0}, "mean_difference": -0.016, "mean_absolute_difference_as_percent_of_the_mean_size": 12.9, "mean_absolute_difference_in_changes_between_members_as_percent_of_their_mean_size": 12.3}, "HSE06 against r²SCAN": {"on_each_member's_sign": {"agree": 2, "disagree": 0}, "on_each_pair's_order": {"agree": 1, "disagree": 0}, "mean_difference": -0.062, "mean_absolute_difference_as_percent_of_the_mean_size": 35.9, "mean_absolute_difference_in_changes_between_members_as_percent_of_their_mean_size": 63.8}}}, {"quantity": "the change in the gap once the lattice is free, in eV", "methods_and_checks": ["Plane-wave PAW calculations in VASP 6.6.1 (our patched build) of ordered supercells with the undoped lattice, on r²SCAN's structures (with rVV10 in a layered host), with no spin–orbit coupling. Our own script unfolds their bands onto the host's. None of these functionals has the carriers' dynamical screening, which narrows a real doped crystal's gap, and only the hybrid has part of their exchange. The gap's narrowing by carriers missed our check: for Si in β-Ga₂O₃ and Zn in GaAs, HSE06 gave only about 12% of that inferred from measurements, and the meta-GGAs about 5%. For 11 isovalent dopants in tetrahedral hosts and In₂O₃, HSE06's change of gap, with the lattice free, always had the measured sign, and a median error of 0.02 eV, or 18% (15 to 34% in the meta-GGAs). It missed our check on the differences between one host's dopants. The array's shape matters. For 147 dopants in two shapes of cell, scaled to one concentration, r²SCAN's change of gap differed by a median of 0.012 eV (28% of it), and for one in ten by over 0.04 eV, or more than its own size. The edges are the host's own, at Γ and at Γ, and each is the mean of any states that the dopant splits, at one k-point of the cell. Its own states, a split-off one or another valley may lie further into the gap. To that is added the undoped host's change of gap, in r²SCAN, under the strain that would free the doped cell."], "members": [{"member": "2.08% of the Sn sites (5.7×10²⁰ cm⁻³)", "note": "In r²SCAN, TASK and LAK it has a moment. In TASK its own states pin the Fermi level, so its carriers are a rough estimate, which is very sensitive to its bonds and the k-mesh.", "r²SCAN": 0.025, "TASK": 0.016, "LAK": 0.017}, {"member": "3.12% of the Sn sites (8.6×10²⁰ cm⁻³)", "note": "In r²SCAN, TASK and LAK it has a moment. In TASK its own states pin the Fermi level, so its carriers are a rough estimate, which is very sensitive to its bonds and the k-mesh. In r²SCAN, TASK and LAK its effect on the Fermi level is uncertain.", "r²SCAN": 0.042, "TASK": 0.026, "LAK": 0.03}, {"member": "4.17% of the Sn sites (1.1×10²¹ cm⁻³)", "note": "In HSE06, r²SCAN, TASK and LAK it has a moment. In HSE06, r²SCAN, TASK and LAK its own states pin the Fermi level, so its carriers are a rough estimate, which is very sensitive to its bonds and the k-mesh.", "HSE06": 0.004, "r²SCAN": 0.088, "TASK": 0.063, "LAK": 0.069}, {"member": "6.25% of the Sn sites (1.7×10²¹ cm⁻³)", "note": "In HSE06, r²SCAN, TASK and LAK it has a moment. In HSE06, r²SCAN, TASK and LAK its own states pin the Fermi level, so its carriers are a rough estimate, which is very sensitive to its bonds and the k-mesh. In r²SCAN it mixes so much with the band that its mass is rough.", "HSE06": 0.121, "r²SCAN": 0.161, "TASK": 0.131, "LAK": 0.136}], "agreement": {"margin": 0.01, "all methods": {"on_each_member's_sign": {"agree": 3, "disagree": 0, "too_close_to_tell": 1}, "on_each_pair's_order": {"agree": 5, "disagree": 0, "too_close_to_tell": 1}}, "TASK against r²SCAN": {"on_each_member's_sign": {"agree": 4, "disagree": 0}, "on_each_pair's_order": {"agree": 5, "disagree": 0, "too_close_to_tell": 1}, "mean_difference": -0.02, "mean_absolute_difference_as_percent_of_the_mean_size": 25.3, "mean_absolute_difference_in_changes_between_members_as_percent_of_their_mean_size": 15.9}, "LAK against r²SCAN": {"on_each_member's_sign": {"agree": 4, "disagree": 0}, "on_each_pair's_order": {"agree": 6, "disagree": 0}, "mean_difference": -0.016, "mean_absolute_difference_as_percent_of_the_mean_size": 20.3, "mean_absolute_difference_in_changes_between_members_as_percent_of_their_mean_size": 12.8}, "HSE06 against r²SCAN": {"on_each_member's_sign": {"agree": 1, "disagree": 0, "too_close_to_tell": 1}, "on_each_pair's_order": {"agree": 1, "disagree": 0}, "mean_difference": -0.062, "mean_absolute_difference_as_percent_of_the_mean_size": 49.8, "mean_absolute_difference_in_changes_between_members_as_percent_of_their_mean_size": 60.3}}}, {"quantity": "the Fermi level's depth into the conduction band, in eV", "methods_and_checks": ["Plane-wave PAW calculations in VASP 6.6.1 (our patched build) of ordered supercells with the undoped lattice, on r²SCAN's structures (with rVV10 in a layered host), with no spin–orbit coupling. Our own script unfolds their bands onto the host's. The rise of the absorption edge, or of the Fermi level over the valence edge, missed our check: for 10 donors in oxides and GaN, HSE06's was always above the measured one, by a median of 0.24 eV, or 82%, and the meta-GGAs' by 0.23 to 0.29 eV. It had the right order in 39 of the 41 pairs of one lab's samples that differ by over 0.05 eV. Between two shapes of cell, for 120 donors and acceptors in r²SCAN, the dopant's effect on the Fermi level differed by a median of 0.006 eV (2% of its depth), and for one in ten by over 0.04 eV (9%). Its effect on the mass differed by under 4% of the mass for nine in ten."], "members": [{"member": "2.08% of the Sn sites (5.7×10²⁰ cm⁻³)", "note": "In r²SCAN, TASK and LAK it has a moment. In TASK its own states pin the Fermi level, so its carriers are a rough estimate, which is very sensitive to its bonds and the k-mesh.", "r²SCAN": 0.867, "TASK": 0.702, "LAK": 0.837}, {"member": "3.12% of the Sn sites (8.6×10²⁰ cm⁻³)", "note": "In r²SCAN, TASK and LAK it has a moment. In TASK its own states pin the Fermi level, so its carriers are a rough estimate, which is very sensitive to its bonds and the k-mesh. In r²SCAN, TASK and LAK its effect on the Fermi level is uncertain.", "r²SCAN": 1.059, "TASK": 0.752, "LAK": 1.03}, {"member": "4.17% of the Sn sites (1.1×10²¹ cm⁻³)", "note": "In HSE06, r²SCAN, TASK and LAK it has a moment. In HSE06, r²SCAN, TASK and LAK its own states pin the Fermi level, so its carriers are a rough estimate, which is very sensitive to its bonds and the k-mesh.", "HSE06": 1.051, "r²SCAN": 1.115, "TASK": 0.723, "LAK": 0.865}, {"member": "6.25% of the Sn sites (1.7×10²¹ cm⁻³)", "note": "In HSE06, r²SCAN, TASK and LAK it has a moment. In HSE06, r²SCAN, TASK and LAK its own states pin the Fermi level, so its carriers are a rough estimate, which is very sensitive to its bonds and the k-mesh. In r²SCAN it mixes so much with the band that its mass is rough.", "HSE06": 0.621, "r²SCAN": 1.039, "TASK": 0.633, "LAK": 0.807}], "agreement": {"margin": 0.03, "all methods": {"on_each_member's_sign": {"agree": 4, "disagree": 0}, "on_each_pair's_order": {"agree": 2, "disagree": 2, "too_close_to_tell": 2}}, "TASK against r²SCAN": {"on_each_member's_sign": {"agree": 4, "disagree": 0}, "on_each_pair's_order": {"agree": 2, "disagree": 1, "too_close_to_tell": 3}, "mean_difference": -0.318, "mean_absolute_difference_as_percent_of_the_mean_size": 31.1, "mean_absolute_difference_in_changes_between_members_as_percent_of_their_mean_size": 105.8}, "LAK against r²SCAN": {"on_each_member's_sign": {"agree": 4, "disagree": 0}, "on_each_pair's_order": {"agree": 2, "disagree": 1, "too_close_to_tell": 3}, "mean_difference": -0.135, "mean_absolute_difference_as_percent_of_the_mean_size": 13.3, "mean_absolute_difference_in_changes_between_members_as_percent_of_their_mean_size": 113.2}, "HSE06 against r²SCAN": {"on_each_member's_sign": {"agree": 2, "disagree": 0}, "on_each_pair's_order": {"agree": 1, "disagree": 0}, "mean_difference": -0.241, "mean_absolute_difference_as_percent_of_the_mean_size": 22.4, "mean_absolute_difference_in_changes_between_members_as_percent_of_their_mean_size": 465.8}}}, {"quantity": "the electrons' optical mass, in free electron masses", "methods_and_checks": ["Plane-wave PAW calculations in VASP 6.6.1 (our patched build) of ordered supercells with the undoped lattice, on r²SCAN's structures (with rVV10 in a layered host), with no spin–orbit coupling. Our own script unfolds their bands onto the host's. The masses missed our check against measured plasma energies: for 10 pairs of host and dopant, HSE06's median error was 32%, and the meta-GGAs' 19 to 34%. In HSE06, Mo in In₂O₃ got no mass, and counts as a miss. P in Ge was within 1%, Sn in In₂O₃ about 10% too light, C in GaAs 45% too heavy, and Nb in SrTiO₃ 65% too light. Two labs' masses for Al in ZnO themselves differ by a factor of 1.8. Between two shapes of cell, for 120 donors and acceptors in r²SCAN, the dopant's effect on the Fermi level differed by a median of 0.006 eV (2% of its depth), and for one in ten by over 0.04 eV (9%). Its effect on the mass differed by under 4% of the mass for nine in ten."], "members": [{"member": "2.08% of the Sn sites (5.7×10²⁰ cm⁻³)", "note": "In r²SCAN, TASK and LAK it has a moment. In TASK its own states pin the Fermi level, so its carriers are a rough estimate, which is very sensitive to its bonds and the k-mesh.", "r²SCAN": 0.351, "TASK": 0.353, "LAK": 0.357}, {"member": "3.12% of the Sn sites (8.6×10²⁰ cm⁻³)", "note": "In r²SCAN, TASK and LAK it has a moment. In TASK its own states pin the Fermi level, so its carriers are a rough estimate, which is very sensitive to its bonds and the k-mesh. In r²SCAN, TASK and LAK its effect on the Fermi level is uncertain.", "r²SCAN": 0.391, "TASK": 0.364, "LAK": 0.389}, {"member": "4.17% of the Sn sites (1.1×10²¹ cm⁻³)", "note": "In HSE06, r²SCAN, TASK and LAK it has a moment. In HSE06, r²SCAN, TASK and LAK its own states pin the Fermi level, so its carriers are a rough estimate, which is very sensitive to its bonds and the k-mesh.", "HSE06": 0.36, "TASK": 0.361, "LAK": 0.369}, {"member": "6.25% of the Sn sites (1.7×10²¹ cm⁻³)", "note": "In HSE06, r²SCAN, TASK and LAK it has a moment. In HSE06, r²SCAN, TASK and LAK its own states pin the Fermi level, so its carriers are a rough estimate, which is very sensitive to its bonds and the k-mesh. In r²SCAN it mixes so much with the band that its mass is rough.", "r²SCAN": 0.418, "LAK": 0.367}], "agreement": {"margin": 0.03, "all methods": {"on_each_member's_sign": {"agree": 4, "disagree": 0}, "on_each_pair's_order": {"agree": 0, "disagree": 0, "too_close_to_tell": 5}}, "r²SCAN against LAK": {"on_each_member's_sign": {"agree": 3, "disagree": 0}, "on_each_pair's_order": {"agree": 1, "disagree": 0, "too_close_to_tell": 2}, "mean_difference": 0.0157, "mean_absolute_difference_as_percent_of_the_mean_size": 5.3, "mean_absolute_difference_in_changes_between_members_as_percent_of_their_mean_size": null}, "TASK against LAK": {"on_each_member's_sign": {"agree": 3, "disagree": 0}, "on_each_pair's_order": {"agree": 0, "disagree": 0, "too_close_to_tell": 3}, "mean_difference": -0.0123, "mean_absolute_difference_as_percent_of_the_mean_size": 3.3, "mean_absolute_difference_in_changes_between_members_as_percent_of_their_mean_size": null}}}, {"quantity": "the electrons' optical mass over that of the undoped host's rigid bands with as many, less one, in %", "methods_and_checks": ["Plane-wave PAW calculations in VASP 6.6.1 (our patched build) of ordered supercells with the undoped lattice, on r²SCAN's structures (with rVV10 in a layered host), with no spin–orbit coupling. Our own script unfolds their bands onto the host's. Between two shapes of cell, for 120 donors and acceptors in r²SCAN, the dopant's effect on the Fermi level differed by a median of 0.006 eV (2% of its depth), and for one in ten by over 0.04 eV (9%). Its effect on the mass differed by under 4% of the mass for nine in ten."], "members": [{"member": "2.08% of the Sn sites (5.7×10²⁰ cm⁻³)", "note": "In r²SCAN, TASK and LAK it has a moment. In TASK its own states pin the Fermi level, so its carriers are a rough estimate, which is very sensitive to its bonds and the k-mesh.", "r²SCAN": 2.0, "TASK": 3.0, "LAK": 2.0}, {"member": "3.12% of the Sn sites (8.6×10²⁰ cm⁻³)", "note": "In r²SCAN, TASK and LAK it has a moment. In TASK its own states pin the Fermi level, so its carriers are a rough estimate, which is very sensitive to its bonds and the k-mesh. In r²SCAN, TASK and LAK its effect on the Fermi level is uncertain.", "r²SCAN": 4.0, "TASK": 3.0, "LAK": 2.0}, {"member": "4.17% of the Sn sites (1.1×10²¹ cm⁻³)", "note": "In HSE06, r²SCAN, TASK and LAK it has a moment. In HSE06, r²SCAN, TASK and LAK its own states pin the Fermi level, so its carriers are a rough estimate, which is very sensitive to its bonds and the k-mesh.", "HSE06": 2.0, "TASK": 4.0, "LAK": 4.0}, {"member": "6.25% of the Sn sites (1.7×10²¹ cm⁻³)", "note": "In HSE06, r²SCAN, TASK and LAK it has a moment. In HSE06, r²SCAN, TASK and LAK its own states pin the Fermi level, so its carriers are a rough estimate, which is very sensitive to its bonds and the k-mesh. In r²SCAN it mixes so much with the band that its mass is rough.", "r²SCAN": 9.0, "LAK": 4.0}], "agreement": {"margin": 8.0, "all methods": {"on_each_member's_sign": {"agree": 0, "disagree": 0, "too_close_to_tell": 4}, "on_each_pair's_order": {"agree": 0, "disagree": 0, "too_close_to_tell": 5}}, "r²SCAN against LAK": {"on_each_member's_sign": {"agree": 0, "disagree": 0, "too_close_to_tell": 3}, "on_each_pair's_order": {"agree": 0, "disagree": 0, "too_close_to_tell": 3}, "mean_difference": 2.33, "mean_absolute_difference_as_percent_of_the_mean_size": null, "mean_absolute_difference_in_changes_between_members_as_percent_of_their_mean_size": null}, "TASK against LAK": {"on_each_member's_sign": {"agree": 0, "disagree": 0, "too_close_to_tell": 3}, "on_each_pair's_order": {"agree": 0, "disagree": 0, "too_close_to_tell": 3}, "mean_difference": 0.667, "mean_absolute_difference_as_percent_of_the_mean_size": null, "mean_absolute_difference_in_changes_between_members_as_percent_of_their_mean_size": null}}}, {"quantity": "the rise of the vertical absorption edge with electrons, at the undoped lattice, in eV", "methods_and_checks": ["Plane-wave PAW calculations in VASP 6.6.1 (our patched build) of ordered supercells with the undoped lattice, on r²SCAN's structures (with rVV10 in a layered host), with no spin–orbit coupling. Our own script unfolds their bands onto the host's. None of these functionals has the carriers' dynamical screening, which narrows a real doped crystal's gap, and only the hybrid has part of their exchange. The rise of the absorption edge, or of the Fermi level over the valence edge, missed our check: for 10 donors in oxides and GaN, HSE06's was always above the measured one, by a median of 0.24 eV, or 82%, and the meta-GGAs' by 0.23 to 0.29 eV. It had the right order in 39 of the 41 pairs of one lab's samples that differ by over 0.05 eV."], "members": [{"member": "2.08% of the Sn sites (5.7×10²⁰ cm⁻³)", "note": "In r²SCAN, TASK and LAK it has a moment. In TASK its own states pin the Fermi level, so its carriers are a rough estimate, which is very sensitive to its bonds and the k-mesh.", "r²SCAN": 1.053, "TASK": 0.862, "LAK": 1.016}, {"member": "3.12% of the Sn sites (8.6×10²⁰ cm⁻³)", "note": "In r²SCAN, TASK and LAK it has a moment. In TASK its own states pin the Fermi level, so its carriers are a rough estimate, which is very sensitive to its bonds and the k-mesh. In r²SCAN, TASK and LAK its effect on the Fermi level is uncertain.", "r²SCAN": 1.315, "TASK": 0.949, "LAK": 1.275}, {"member": "4.17% of the Sn sites (1.1×10²¹ cm⁻³)", "note": "In HSE06, r²SCAN, TASK and LAK it has a moment. In HSE06, r²SCAN, TASK and LAK its own states pin the Fermi level, so its carriers are a rough estimate, which is very sensitive to its bonds and the k-mesh.", "HSE06": 1.26, "r²SCAN": 1.413, "TASK": 0.95, "LAK": 1.118}, {"member": "6.25% of the Sn sites (1.7×10²¹ cm⁻³)", "note": "In HSE06, r²SCAN, TASK and LAK it has a moment. In HSE06, r²SCAN, TASK and LAK its own states pin the Fermi level, so its carriers are a rough estimate, which is very sensitive to its bonds and the k-mesh. In r²SCAN it mixes so much with the band that its mass is rough.", "HSE06": 0.872, "r²SCAN": 1.41, "TASK": 0.912, "LAK": 1.114}], "agreement": {"margin": 0.03, "all methods": {"on_each_member's_sign": {"agree": 4, "disagree": 0}, "on_each_pair's_order": {"agree": 3, "disagree": 2, "too_close_to_tell": 1}}, "TASK against r²SCAN": {"on_each_member's_sign": {"agree": 4, "disagree": 0}, "on_each_pair's_order": {"agree": 3, "disagree": 1, "too_close_to_tell": 2}, "mean_difference": -0.379, "mean_absolute_difference_as_percent_of_the_mean_size": 29.2, "mean_absolute_difference_in_changes_between_members_as_percent_of_their_mean_size": 86.6}, "LAK against r²SCAN": {"on_each_member's_sign": {"agree": 4, "disagree": 0}, "on_each_pair's_order": {"agree": 3, "disagree": 2, "too_close_to_tell": 1}, "mean_difference": -0.167, "mean_absolute_difference_as_percent_of_the_mean_size": 12.9, "mean_absolute_difference_in_changes_between_members_as_percent_of_their_mean_size": 87.8}, "HSE06 against r²SCAN": {"on_each_member's_sign": {"agree": 2, "disagree": 0}, "on_each_pair's_order": {"agree": 0, "disagree": 0, "too_close_to_tell": 1}, "mean_difference": -0.345, "mean_absolute_difference_as_percent_of_the_mean_size": 24.5, "mean_absolute_difference_in_changes_between_members_as_percent_of_their_mean_size": null}}}, {"quantity": "the lattice's mean linear strain over the dopants' density, in Å³", "methods_and_checks": [{"for": ["2.08% of the Sn sites (5.7×10²⁰ cm⁻³)", "3.12% of the Sn sites (8.6×10²⁰ cm⁻³)"], "about": "r²SCAN in VASP 6.6.1 (our patched build): the stress of an ordered supercell, relaxed at the undoped lattice, over the host's stiffness. Against measured lattices, for 17 dopants in Si, Ge, diamond, GaAs, GaSb and two oxides, the median error in the strain over the dopants' density was 0.25 Å³, or 9%, with every sign right, which passed our check. In those oxides, Nb's in SrTiO₃ was 1% too large, and Sn's in In₂O₃ 37% too small. It has no layered host."}, {"for": ["4.17% of the Sn sites (1.1×10²¹ cm⁻³)", "6.25% of the Sn sites (1.7×10²¹ cm⁻³)"], "about": "r²SCAN in VASP 6.6.1 (our patched build): the stress of an ordered supercell, relaxed at the undoped lattice, over the host's stiffness. Against measured lattices, for 17 dopants in Si, Ge, diamond, GaAs, GaSb and two oxides, the median error in the strain over the dopants' density was 0.25 Å³, or 9%, with every sign right, which passed our check. In those oxides, Nb's in SrTiO₃ was 1% too large, and Sn's in In₂O₃ 37% too small. It has no layered host. "}], "members": [{"member": "2.08% of the Sn sites (5.7×10²⁰ cm⁻³)", "note": "In r²SCAN, TASK and LAK it has a moment. In TASK its own states pin the Fermi level, so its carriers are a rough estimate, which is very sensitive to its bonds and the k-mesh.", "r²SCAN": 1.51}, {"member": "3.12% of the Sn sites (8.6×10²⁰ cm⁻³)", "note": "In r²SCAN, TASK and LAK it has a moment. In TASK its own states pin the Fermi level, so its carriers are a rough estimate, which is very sensitive to its bonds and the k-mesh. In r²SCAN, TASK and LAK its effect on the Fermi level is uncertain.", "r²SCAN": 1.5}, {"member": "4.17% of the Sn sites (1.1×10²¹ cm⁻³)", "note": "In HSE06, r²SCAN, TASK and LAK it has a moment. In HSE06, r²SCAN, TASK and LAK its own states pin the Fermi level, so its carriers are a rough estimate, which is very sensitive to its bonds and the k-mesh.", "r²SCAN": 1.04}, {"member": "6.25% of the Sn sites (1.7×10²¹ cm⁻³)", "note": "In HSE06, r²SCAN, TASK and LAK it has a moment. In HSE06, r²SCAN, TASK and LAK its own states pin the Fermi level, so its carriers are a rough estimate, which is very sensitive to its bonds and the k-mesh. In r²SCAN it mixes so much with the band that its mass is rough.", "r²SCAN": 0.6}]}]}